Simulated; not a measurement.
{"property": "how strain changes a hop's barrier", "host": "wurtzite GaN", "formula": "GaN", "defect": "Zr on a site of Ga paired with a vacancy of Ga", "symbol": "Zr_Ga–v_Ga", "method": "Plane-wave PAW DFT, in a supercell of 156 sites with one k-point away from Γ, Gaussian smearing of 0.01 eV and no symmetry, at 0 K and without vibrations, dispersion or spin–orbit coupling. The starts are the lowest form and the highest saddle of the lowest path for long-range travel that a search with elastic bands had found in r²SCAN, without strain and with an older build. That path keeps the vacancy within 4.5 Å of the guest. r²SCAN relaxed the atoms to 0.005 eV/Å without strain, and to 0.01 at each strain of the series. The saddle, to twice those forces, came from a minimum-mode search that tested its curvature and order once but not its ends, and was mostly followed by relaxations across that mode and our own Newton steps along it. HSE06 and PBEsol each moved the atoms again, without strain. Each method has its own lattice and elastic constants, and its cutoff's middle is 570 eV in r²SCAN, 510 eV in HSE06 and 510 eV in PBEsol. Each relaxed cell was searched for lower electronic states. A strained one starts from the unstrained structure and magnetic order, so another form may come lower under strain. Dipoles come from the stress less the perfect supercell's, averaged over the defect's own symmetry. Charged formation energies have Kumagai and Oba's correction, with r²SCAN's static permittivity and its slope in the strain. Their dipoles take the band edge's own slope, in place of the program's estimated offset. A barrier is a plain difference of energies.", "known_error": "This kind missed its check against measurements. The main methods missed five measured migration volumes, all small, by 93% of their mean size on average. Only one was in a host with a gap, germanium, where r²SCAN has the right sign but over twice the size. No saddle's anisotropy was checked. A migration volume can depend on the supercell's size, mostly in oxides and Ge. In r²SCAN a larger supercell changed 13 of 77 migration volumes by over 10% and 0.5 Å³, with a median of 19% among those. Ten of them were among the 32 in oxides, and two among the five in Ge.", "definitions": "Strain and stress are positive in tension. The conventional cell's a lies along x and its b in the plane of x and y, and tensors are listed as xx, yy, zz, yz, xz and xy. The elastic dipole is minus the formation energy's slope in the strain, with the atoms' chemical potentials fixed. The relaxation volume is that energy's slope in the pressure, where 1 Å³ is 6.24 meV/GPa. It's the crystal's change of volume at a fixed number of sites. An atom's listed neighbours are only its nearest, and may leave out bonds that are over about a tenth longer. So these volumes and the series leave out the new site that a vacancy's atom may take elsewhere, which its formation volume and enthalpy would include. A charged defect's values depend on where its electrons go, and have the Fermi level tied to the valence band's top unless they name the conduction band. Where a strain splits either edge, dipoles and slopes take its mean. The barrier is the saddle's energy over the lowest form's, which needn't lie beside it, and leaves out the defect's formation. The migration dipole is the saddle's less the mean over the lowest form's orientations, and a positive migration volume means that pressure raises the barrier. Under biaxial strain the crystal is a film on the named plane with a free face, and under uniaxial stress a bar along the named direction with free sides, both by linear elasticity. Slopes are for the printed orientation under each equivalent plane or direction. The series takes at each sign the one that lowers the energy most, as if the defect could turn, and does so for the form and the saddle separately, so it gives the easiest copy of this hop, which needn't be enough for long-range travel. The barrier's slopes hold only while a strain splits the lowest form's orientations by less than kT.", "notes": ["Another saddle on the path lay within 0.15 eV of this one, and could become the highest under strain.", "Another path's top lay within 0.15 eV of this saddle, and could come lower under strain.", "This charge needn't be the stable one at a given Fermi level."], "host_crystal": {"space_group": "P6_3mc", "a_b_c_Å": {"r²SCAN": [3.184, 3.184, 5.184], "HSE06": [3.185, 3.185, 5.178], "PBEsol": [3.183, 3.183, 5.185]}, "volume_per_atom_Å3": {"r²SCAN": 11.38, "HSE06": 11.37, "PBEsol": 11.37}, "bulk_modulus_GPa": {"r²SCAN": 196, "HSE06": 199, "PBEsol": 189}, "elastic_constants_in_r²SCAN_GPa": {"C11": 362, "C12": 133, "C13": 94, "C33": 400, "C44": 98, "C66": 115}, "band_gap_eV": {"r²SCAN": 2.37, "HSE06": 3.22, "PBEsol": 1.89}, "gap_under_pressure_meV_per_GPa": {"r²SCAN": 35.7, "HSE06": 38.6, "PBEsol": 34.9}}, "lowest_form": {"charge": -2, "net_spin_μB": 0, "structure_in_r²SCAN": {"point_group_within_0.1_Å": "m", "in_words": "One Zr has 1 N at 1.93 Å, 2 N at 2.08 to 2.09 Å and 1 N at 2.25 Å, and lies 0.39 Å from a site of Ga, which in the perfect crystal has 4 neighbours at a mean 1.95 Å. A site of Ga, which in the perfect crystal has 4 neighbours at a mean 1.95 Å, is empty, with 4 N at 2.08 to 2.16 Å from its middle.", "nearest_atoms_Å": ["Zr -0.76 0.44 1.10", "N 0.91 -0.52 1.05", "N -0.98 0.57 -1.60", "N -0.80 2.50 0.81", "N -2.57 -0.55 0.81", "N 2.51 0.57 -1.78", "N 0.76 -2.45 -1.78", "N -0.84 0.48 3.35"]}, "Bader_charges_and_volumes_in_r²SCAN": "Zr +2.31 e and 11.9 Å³; the perfect host's Ga +1.67 e and 9.2 Å³; the perfect host's N -1.67 e and 13.6 Å³", "elastic_dipole_eV": {"r²SCAN": [12.7, 13.5, 1.8, -0.9, 1.6, 0.7], "HSE06": [13.8, 14.7, 2.5, -0.9, 1.5, 0.8], "PBEsol": [11.3, 12.1, 0.4, -0.8, 1.4, 0.7]}, "relaxation_volume_Å3": {"r²SCAN": 7.6, "HSE06": 8.3, "PBEsol": 6.7}, "relaxation_volume_with_the_Fermi_level_at_the_conduction_band_Å3": {"r²SCAN": -3.8, "HSE06": -4.0, "PBEsol": -4.5}}, "saddle": {"charge": -2, "net_spin_μB": 0, "structure_in_r²SCAN": {"point_group_within_0.1_Å": "1", "in_words": "One Zr has 4 N at 1.97 to 2.10 Å, and lies on a site of Ga, which in the perfect crystal has 4 neighbours at a mean 1.95 Å. One Ga lies between the sites, with 2 N at 1.76 to 1.86 Å. A site of Ga, which in the perfect crystal has 4 neighbours at a mean 1.95 Å, is empty, with 4 N at 2.00 to 2.12 Å from its middle. A site of Ga, which in the perfect crystal has 4 neighbours at a mean 1.95 Å, is empty, with 4 N at 1.97 to 2.21 Å from its middle.", "nearest_atoms_Å": ["Zr -2.38 -0.66 1.04", "Ga 0.93 0.16 -0.61", "N 0.73 1.33 0.69", "N 0.76 -0.88 -2.15", "N -0.89 -1.69 0.28", "N 2.38 2.04 -2.13", "N 2.35 -1.51 0.28", "N -0.93 2.11 -2.17", "N -2.46 1.30 0.39", "N -2.46 -0.68 3.12", "N -4.13 -1.63 0.41", "N 0.70 -0.68 3.20"]}, "Bader_charges_and_volumes_in_r²SCAN": "Zr +2.29 e and 12.0 Å³; Ga +1.60 e and 10.9 Å³", "elastic_dipole_eV": {"r²SCAN": [14.0, 12.7, 14.4, 6.4, -1.5, 0.5], "HSE06": [15.6, 14.1, 14.9, 6.6, -1.4, 0.5], "PBEsol": [12.3, 11.0, 12.9, 6.2, -1.4, 0.4]}, "relaxation_volume_Å3": {"r²SCAN": 11.2, "HSE06": 12.0, "PBEsol": 10.3}, "relaxation_volume_with_the_Fermi_level_at_the_conduction_band_Å3": {"r²SCAN": -0.2, "HSE06": -0.4, "PBEsol": -0.9}}, "hop": {"largest_moves_between_its_ends": "Ga by (0.1, -1.8, 2.5) Å", "barrier_eV": {"r²SCAN": 2.66, "HSE06": 2.72, "PBEsol": 2.55}, "migration_dipole_eV": {"r²SCAN": [0.9, -0.4, 12.6, 6.4, -1.5, 0.5], "HSE06": [1.3, -0.2, 12.4, 6.6, -1.4, 0.5], "PBEsol": [0.7, -0.6, 12.6, 6.2, -1.4, 0.4]}, "migration_volume_Å3": {"r²SCAN": 3.6, "HSE06": 3.7, "PBEsol": 3.5}, "slopes_of_the_barrier": {"meV_per_%_of_biaxial_strain": {"(0 0 1)": {"r²SCAN": 53, "HSE06": 47, "PBEsol": 61}}, "meV_per_%_of_strain_under_uniaxial_stress": {"[1 0 0]": {"r²SCAN": 9, "HSE06": 6, "PBEsol": 12}, "[1 1 0]": {"r²SCAN": 17, "HSE06": 15, "PBEsol": 20}, "[0 1 0]": {"r²SCAN": 28, "HSE06": 27, "PBEsol": 29}}}, "classical_rates_with_an_assumed_prefactor_of_1e13_per_s": {"at_400_°C": {"log10_of_hops_per_s": {"r²SCAN": -6.9, "HSE06": -7.3, "PBEsol": -6.1}, "factor_at_1_GPa_of_pressure": {"r²SCAN": 0.68, "HSE06": 0.67, "PBEsol": 0.68}, "range_of_the_methods_in_decades": 1.2}, "at_1000_°C": {"log10_of_hops_per_s": {"r²SCAN": 2.5, "HSE06": 2.2, "PBEsol": 2.9}, "factor_at_1_GPa_of_pressure": {"r²SCAN": 0.82, "HSE06": 0.81, "PBEsol": 0.82}, "range_of_the_methods_in_decades": 0.7}}}, "agreement_of_the_methods": "Each of the defect's volumes and slopes has 3 methods. Of the 9 that aren't close to zero, they agree on every sign, and their range is a median 19% of the largest size.", "series_in_r²SCAN": {"hydrostatic_pressure": {"volume_change_%": [-1.5, 0.0, 1.5], "pressure_GPa": [3.05, 0.0, -2.84], "lowest_form": {"mean_distance_from_Zr_to_its_3_nearest_N_Å": [2.029, 2.034, 2.04], "mean_distance_from_an_empty_site_of_Ga_to_its_neighbours_Å": [2.087, 2.12, 2.154]}, "saddle": {"mean_distance_from_Zr_to_its_4_nearest_N_Å": [2.047, 2.053, 2.06], "mean_distance_from_an_empty_site_of_Ga_to_its_neighbours_less_any_that_has_left_its_site_Å": [2.048, 2.071, 2.095]}, "barrier_eV": [2.729, 2.662, 2.598]}, "biaxial_strain_on_(0 0 1)": {"strain_%": [-2.0, -1.0, 0.0, 1.0, 2.0], "stress_GPa": [-9.67, -4.67, 0.0, 4.32, 8.31], "volume_change_per_unit_strain": 1.53, "lowest_form": {"mean_distance_from_Zr_to_its_3_nearest_N_Å": [2.014, 2.023, 2.034, 2.046, 2.058], "mean_distance_from_an_empty_site_of_Ga_to_its_neighbours_Å": [2.06, 2.091, 2.12, 2.151, 2.182]}, "saddle": {"mean_distance_from_Zr_to_its_4_nearest_N_Å": [2.043, 2.048, 2.053, 2.059, 2.065], "mean_distance_from_an_empty_site_of_Ga_to_its_neighbours_less_any_that_has_left_its_site_Å": [2.019, 2.045, 2.071, 2.099, 2.128]}, "barrier_eV": [2.517, 2.598, 2.662, 2.701, 2.707]}, "uniaxial_stress_along_[1 0 0]_unless_another_is_named": {"strain_%": [-1.0, 0.0, 1.0], "stress_GPa": [-3.1, 0.0, 2.98], "volume_change_per_unit_strain": 0.52, "lowest_form": {"direction": ["[1 0 0]", null, "[1 1 0]"], "mean_distance_from_Zr_to_its_3_nearest_N_Å": [2.031, 2.034, 2.038], "mean_distance_from_an_empty_site_of_Ga_to_its_neighbours_Å": [2.11, 2.12, 2.13]}, "saddle": {"direction": ["[0 1 0]", null, "[1 0 0]"], "mean_distance_from_Zr_to_its_4_nearest_N_Å": [2.051, 2.053, 2.054], "mean_distance_from_an_empty_site_of_Ga_to_its_neighbours_less_any_that_has_left_its_site_Å": [2.062, 2.071, 2.08]}, "barrier_eV": [2.637, 2.662, 2.679]}}, "run_times": ["r²SCAN relaxation and search for lower states of the perfect supercell, in the DFT code (156 atoms): 181 s on 8 vCPUs (AMD EPYC).", "r²SCAN relaxation and search for lower states, in the DFT code (155 atoms): 296 s on 8 vCPUs (AMD EPYC).", "r²SCAN relaxations and searches for lower states under strain of the perfect supercell, in the DFT code, 5 runs (156 atoms): 207 to 513 s each on 8 vCPUs (AMD EPYC).", "r²SCAN relaxations and searches for lower states under strain, in the DFT code (155 atoms): 2,304 s on 8 vCPUs (AMD EPYC).", "r²SCAN saddle search and search for lower states, in the DFT code (155 atoms): 1,016 s on 8 vCPUs (AMD EPYC).", "r²SCAN saddle searches and searches for lower states under strain, in the DFT code (155 atoms): 1,456 s on 8 vCPUs (AMD EPYC).", "HSE06 relaxation and search for lower states of the perfect supercell, in the DFT code (156 atoms): 30 s on one H200.", "HSE06 relaxation and search for lower states, in the DFT code (155 atoms): 32 s on one H200.", "HSE06 saddle search and search for lower states, in the DFT code (155 atoms): 30 s on one H200.", "PBEsol relaxation and search for lower states of the perfect supercell, in the DFT code (156 atoms): 77 s on 8 vCPUs (AMD EPYC).", "PBEsol relaxation and search for lower states, in the DFT code (155 atoms): 205 s on 8 vCPUs (AMD EPYC).", "PBEsol saddle search and search for lower states, in the DFT code (155 atoms): 126 s on 8 vCPUs (AMD EPYC)."]}